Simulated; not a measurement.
{"formula": "LiBH4", "space_group": "Pnma", "property": "the formation energy and the cohesive energy", "method": {"name": "the RPA on formation and cohesion, starting from the crystal as relaxed in r²SCAN", "program": "VASP 6.6.1", "as_run": ["VASP calculated the energy by the RPA, with exact exchange, on r²SCAN's orbitals, for the structure that r²SCAN relaxed, and moved no atom."], "by_quantity": ["formation energy, cohesive energy: RPA"], "in_general": "Exact exchange plus correlation in the random-phase approximation (RPA), on r²SCAN's orbitals, for the relaxed crystal, its elements and most free atoms, without vibrations. It takes metals and magnets. In our tests it missed 41 measured formation enthalpies by 0.05 eV per atom on average, and r²SCAN by 0.07. Twelve light insulators' cohesive energies were 0.1 to 0.4 eV per atom below the measurements in Goldzak et al. (2022). VASP gives the exchange and correlation energies. In a second check, our DFT code repeats them for the crystal and most elements, but no free atom. Our own scripts combine and extrapolate runs with several cutoffs, k-meshes, boxes and frozen cores.", "caveats": ["The error is judged from the changes with the k-mesh and from tests against a second program. The cohesive energy's error also has an allowance for the free atoms, which is largest, and partly a guess, for an open d shell. Both errors leave out the RPA's own error.", "The RPA's orbitals, r²SCAN's and not PBEsol's, were chosen here partly because they matched measured energies and volumes slightly better, in tests that may have included this crystal."]}, "notes": ["VASP calculated the energy by the RPA, with exact exchange, on r²SCAN's orbitals, for the structure that r²SCAN relaxed, and moved no atom.", "The error is judged from the changes with the k-mesh and from tests against a second program. The cohesive energy's error also has an allowance for the free atoms, which is largest, and partly a guess, for an open d shell. Both errors leave out the RPA's own error. Between two forms of one formula the elements cancel, which usually leaves an error of 0.01 to 0.025 eV per atom. The calculations went as far as 20 k-points for LiBH₄, with reduced cutoffs on the finest mesh."], "values": {"formation_energy_by_the_RPA_in_eV_per_atom": -0.36, "cohesive_energy_by_the_RPA_in_eV_per_atom": 3.08}, "structure": {"cell": {"a": 7.189, "b": 4.369, "c": 6.548}, "sites": [["Li", "4c", 0.1563, 0.25, 0.1138], ["B", "4c", 0.3105, 0.25, 0.4257], ["H", "4c", 0.4038, 0.25, 0.2695], ["H", "4c", 0.4105, 0.25, 0.5757], ["H", "8d", 0.2099, 0.0258, 0.4243]], "relaxed_in": "r²SCAN", "starting_structure": "a calculated one from the Materials Project"}, "notes_on_the_results": {"notes": ["Formation energy by the RPA: −0.36 ± 0.03 eV per atom, from bcc Li (space group Im-3m), α-rhombohedral B (space group R-3m) and H₂ molecules, whose energies were found beforehand. Solid Li and B are as r²SCAN+rVV10 relaxed them.", "r²SCAN itself gives a formation energy of −0.374 eV per atom.", "Cohesive energy by the RPA: 3.08 ± 0.05 eV per atom, from free atoms, without zero-point motion. For comparison, it gives 1.43 for bcc Li, 5.59 for α-rhombohedral B and 2.32 for H₂ molecules, in eV per atom.", "r²SCAN itself gives a cohesive energy of 3.23 eV per atom. On the same structure as the RPA, exact exchange alone gives 2.5 eV per atom."], "on_the_method": {"uncertainty_of_the_calculation": {"formation energy": "0.03 eV per atom", "cohesive energy": "0.05 eV per atom"}}}, "run_times": {"this_calculation": ["Choice of k-meshes: 2 s on 4 vCPUs (Intel Xeon).", "VASP, r²SCAN ground state, 4 runs (24 atoms): from 15 s (2 k-points) to 2.7 min (432 k-points) on 16 vCPUs (AMD EPYC), summing to 3.8 min.", "VASP, RPA@r²SCAN total energy with its ground state (24 atoms, 2 k-points, 540 eV cutoff, all bands, 360 eV response cutoff): 9.1 min on 32 vCPUs (Intel Xeon).", "VASP, RPA@r²SCAN total energy at reduced cutoffs with its ground state, 2 runs (24 atoms, 400 eV cutoff, bands to 220 eV, 150 eV response cutoff): 91 s (2 k-points) and 6.0 min (12 k-points) on 16 vCPUs (AMD EPYC).", "VASP, RPA@r²SCAN total energy at reduced cutoffs with its ground state (24 atoms, 20 k-points, 400 eV cutoff, bands to 220 eV, 150 eV response cutoff): 8.7 min on 32 vCPUs (Intel Xeon).", "Together these used 13 vCPU-hours."]}}